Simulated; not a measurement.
{"formula": "ScW2Tc3", "space_group": "P4/mmm", "property": "electric field gradients and quadrupole couplings", "method": {"name": "r²SCAN", "program": "dft", "known_error": "In our tests on 74 crystals, 83 quadrupole couplings of various elements lay typically 10% from the measured ones, and within 25% four times in five, though small ones can be far off."}, "notes": ["The gradients are for atoms at rest. Vzz is the tensor's principal value of largest size. A coupling is the size of eQVzz/h, for the isotope's tabulated quadrupole moment Q (Stone, IAEA, INDC(NDS)-0833, 2021). A site's number counts its element's sites in the structure's order.", "Spin–orbit coupling is left out, which can move the gradients at and beside W. In our tests it moved some heavy elements' by next to nothing, and Bi's in Bi₂Se₃ by over half.", "We haven't compared a gradient at W with measurement, so the known error doesn't cover it."], "caution": "Some of these results are doubtful; see the notes after them.", "values": {"sites": {"Sc": {"Vzz_1e21_V_per_m2": 0.18, "asymmetry": 0.0, "Vzz_axis": "along c", "isotope": "45Sc", "quadrupole_coupling_size_MHz": 0.939, "highest_NQR_line_MHz": 0.201}, "W": {"Vzz_1e21_V_per_m2": 1.72, "asymmetry": 0.0}, "Tc1": {"Vzz_1e21_V_per_m2": -4.03, "asymmetry": 0.0, "isotope": "99Tc", "quadrupole_coupling_size_MHz": 12.6, "highest_NQR_line_MHz": 2.09}, "Tc2": {"Vzz_1e21_V_per_m2": 3.79, "asymmetry": 0.0, "isotope": "99Tc", "quadrupole_coupling_size_MHz": 11.8, "highest_NQR_line_MHz": 1.97}}}, "structure": {"cell": {"a": 3.13, "c": 9.623}, "sites": [["Sc", "1a", 0, 0, 0], ["W", "2g", 0, 0, 0.3329], ["Tc", "1d", 0.5, 0.5, 0.5], ["Tc", "2h", 0.5, 0.5, 0.1842]], "relaxed_in": "r²SCAN", "starting_structure": "a calculated one from the Open Quantum Materials Database"}, "ground_state": {"method": "r²SCAN", "program": "dft", "energy_above_hull_meV_per_atom": 0, "magnetic_order": "none"}, "notes_on_the_results": {"notes": ["At Sc, a coarser mesh of k-points changes the gradient by 12%.", "At W, Tc1 and Tc2, a coarser mesh of k-points may change the gradient by up to a quarter, or by 0.04 × 10²¹ V/m² where it is small."]}, "run_times": {"this_property": ["r²SCAN single point with electric field gradients (6 atoms, 4,056 k-points): 17 s on 16 vCPUs (Intel Xeon).", "r²SCAN single point with electric field gradients (6 atoms, 1,936 k-points): 26 s on 4 vCPUs (Intel Xeon).", "Together these used 6.3 vCPU-minutes."]}}